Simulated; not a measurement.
{"formula": "TaVO4", "space_group": "C2/m", "property": "surface energy and band edges", "of": {"face": "(0 1 0)", "termination": "TaVO4, with TaVO4 at 1.92 Å beneath it as cut"}, "method": {"name": "r²SCAN+U (U = 1 eV on V) on a slab", "program": "dft", "known_error": "Magnets with a gap are untested, and on ten faces of other crystals ionisation energies were on average 0.8 eV too low in r²SCAN and 0.4 eV off in HSE06, and up to 1.7 and 1.1 too low. No slab in those tests had a U."}, "notes": ["The slab was started in the crystal's magnetic order, and no other was tried at the face.", "The band edges are the crystal's own, and leave out the face's states in the gap.", "The moments are sizes, for each element's outermost atoms, however deep those lie. Each is within a sphere whose radius is about 0.4 of its atom's shortest bond, so a change in that bond at the face changes the value by that alone.", "The cut breaks 5.0 Ta–O (1.97 Å) and 5.0 V–O (2.00 Å) bonds per nm², for the two new faces together.", "The slab is bare and stoichiometric. A learned potential (PET-OMat) chose its cut and starting positions, from which r²SCAN+U relaxed it, with its middle held. A reconstruction may have been missed.", "The values leave out spin–orbit coupling.", "The remaining notes are on the crystal's structure and ground state.", "In our tests on oxides, the gap in r²SCAN with a U missed measured ones by 0.5 eV on average, and was about as often too wide as too narrow.", "r²SCAN+U can choose the wrong magnetic order, or give one to a crystal that really has none."], "caution": "Some of these results are doubtful; see the notes after them.", "values": {"surface_energy_J_per_m2": 1.06, "ionisation_energy_eV": 5.24, "electron_affinity_eV": 3.62, "gap_at_face_eV": 1.47, "filled_surface_states_above_valence_top_eV": 0.15, "tensile_surface_stress_averaged_over_directions_N_per_m": 2.1, "outer_atoms_move_out_from_slab_middle_A": {"V": 0.02, "Ta": -0.08, "O": {"least": -0.02, "greatest": 0.33}}, "moment_within_spheres_of_topmost_atoms_μB": {"V": 1.46}, "their_moment_within_spheres_in_the_crystal_μB": {"V": 1.47}}, "structure": {"cell": {"a": 12.602, "b": 3.835, "c": 6.67, "beta": 107.69}, "sites": [["Ta", "4i", 0.1034, 0, 0.224], ["V", "4i", 0.1994, 0, 0.8089], ["O", "4i", 0.0541, 0, 0.8663], ["O", "4i", 0.1397, 0, 0.5094], ["O", "4i", 0.255, 0, 0.1427], ["O", "4i", 0.3657, 0, 0.7973]], "relaxed_in": "r²SCAN+U (U = 1 eV on V)", "starting_structure": "a calculated one from the Alexandria database", "slab": {"atoms": 216, "thickness_A": 17.3, "surface_cell": {"a": 6.67, "b": 24.03, "gamma": 92.4}}}, "ground_state": {"method": "r²SCAN+U", "program": "dft", "energy_above_hull_meV_per_atom": 19, "magnetic_order": "antiferromagnetic", "kind_of_order_is_decided_in_this_method": false}, "notes_on_the_results": {"notes": ["A calculation of the band edges in HSE06 failed.", "In the slab's middle, the orbitals that have a U started from the crystal's own filling. Near its faces they went on from a thinner slab's, which had started from that too. The free atoms were slightly shaken. Some or all of the outer V ions ended in another filling than the crystal's. The outer ions' other fillings weren't searched, and one may lie lower.", "Another cut of this face gives 1.07 J/m².", "The remaining notes are on the crystal's structure and ground state.", "The crystal lies 19 meV per atom above another structure of this formula, one from the Materials Project in space group I4_1md."]}, "run_times": {"this_property": ["The learned potential PET-OMat, first guess at the structure, which DFT may not use (24 atoms): 9 s on 4 vCPUs (AMD EPYC).", "The learned potential PET-OMat, screening and relaxations of candidate slabs, 5 runs: from 11 s (at most 96 atoms) to 8.2 min (at most 96 atoms, 12 faces) on 16 vCPUs (AMD EPYC), summing to 17 min.", "r²SCAN+U relaxation in a fixed cell, 9 runs (spin-polarised): from 31 s (24 atoms, 39 k-points, 5 steps) to 13 min (144 atoms, 3 k-points, cell with vacuum, 7 steps) on 16 vCPUs (AMD EPYC), summing to 30 min.", "r²SCAN+U relaxation in a fixed cell, 2 runs (216 atoms, 3 k-points, spin-polarised, cell with vacuum, 6 steps): 6.8 to 14 min each on 32 vCPUs (AMD EPYC).", "r²SCAN+U single point, 15 runs (spin-polarised): from 11 s (24 atoms, 48 k-points) to 4.0 min (216 atoms, 3 k-points, cell with vacuum) on 16 vCPUs (AMD EPYC), summing to 23 min.", "r²SCAN+U single point with band energies, 5 runs (spin-polarised): from 9 s (24 atoms, 24 k-points, bands at 1 k-point) to 14 min (216 atoms, 3 k-points, bands at 11 k-points, cell with vacuum) on 16 vCPUs (AMD EPYC), summing to 31 min.", "HSE06 single point with band energies (24 atoms, 24 k-points, bands at 3 k-points, spin-polarised): 66 s on 16 vCPUs (AMD EPYC).", "HSE06 single point, 2 runs (48 atoms, 4 k-points, spin-polarised, cell with vacuum): 38 to 45 min each on 16 vCPUs (AMD EPYC).", "HSE06 single point, out of memory, 2 runs (144 atoms, 2 k-points, spin-polarised, cell with vacuum): 20 to 21 s each on 16 vCPUs (AMD EPYC).", "Together these used 61 vCPU-hours.", "These runs were for 4 cuts of its faces together."]}}